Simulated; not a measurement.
{"formula": "YbMg2Bi2", "space_group": "P-3m1", "property": "Seebeck coefficient against doping and temperature", "of": {"carriers": "electrons"}, "method": {"name": "Boltzmann equation at a constant relaxation time, on HSE06's bands with spin–orbit coupling, as our own script fitted them to its levels and r²SCAN's", "program": "The DFT code and BoltzTraP2 26.3.1", "known_error": "In our tests on five undoped semimetals at 300 K, it had the wrong sign in two, and missed the measured coefficients by 8 to 79 μV/K, while it gave another, Fe₂VAl, a false gap of about 1 eV. In later tests with the DFT code on ScAs and WSi₂, whose bands overlap by over 1 eV, it had the right signs, and missed their small coefficients by up to 7 μV/K. Our only test on a doped crystal whose bands overlap by over 0.1 eV in r²SCAN was Cu₃SbSe₄, which is really a semiconductor, and there it missed measured coefficients by up to 370 μV/K."}, "notes": ["BoltzTraP2 interpolated the bands from 465 k-points that symmetry leaves distinct, and misses further points near the edges by about 14 meV.", "The undoped values hang on the gap, and the coefficient above all on the assumption that electrons and holes have the same relaxation time. At 300 K they hold only for a perfect crystal, since a real one's defects can outnumber so few carriers.", "Each mass is that of one parabolic band with as many electrons and the same conductivity or Seebeck coefficient. Those are of the electrons alone, and count the undoped crystal's own among them.", "The values without an axis are for grains of all orientations side by side.", "While one sign of carrier conducts, the coefficient depends on how the relaxation time changes with energy, and not on its length. The second set of values has scattering in proportion to the density of states, which in doped crystals missed measurements by more, nearly always falling short, and sometimes had the wrong sign.", "The highest power factor is sought among the dopings of 10¹⁷ to 10²¹ per cm³ that give the coefficient the carriers' own sign, and leave the Fermi level within 0.5 eV of the gap.", "Doping only moves the Fermi level in the static crystal's bands, which is crude at 10²¹ per cm³. Phonon drag and polarons are left out, and whether the crystal can be so doped or so heated isn't calculated.", "The remaining notes are on the crystal's structure and ground state.", "r²SCAN binds trivalent Yb too weakly, by about 0.6 eV for each Yb atom beyond its usual error, and divalent YbCl₂ by 0.4, in our tests against measurement."], "caution": "Some of these results are doubtful; see the notes after them.", "values": {"seebeck_coefficient_microvolt_per_K": null}, "structure": {"cell": {"a": 4.721, "c": 7.566}, "sites": [["Yb", "1a", 0, 0, 0], ["Mg", "2d", "1/3", "2/3", 0.3694], ["Bi", "2d", "1/3", "2/3", 0.7623]], "relaxed_in": "r²SCAN+rVV10", "starting_structure": "a measured one from the Crystallography Open Database"}, "ground_state": {"method": "r²SCAN+rVV10", "program": "dft", "energy_above_hull_meV_per_atom": 0, "magnetic_order": "none"}, "notes_on_the_results": {"notes": ["The fit to HSE06's levels misses by more than our check allows. The interpolation misses further points near the edges by about 14 meV, which is more than our check allows. So the figures are only a guide, and aren't counted as this crystal's values.", "The bands are r²SCAN's, corrected by a fit to HSE06's own levels at 88 k-points. Near the edges the fit misses a point that is left out of it by about 162 meV, on average.", "The bands have a gap of 0.22 eV, against an overlap of 0.16 eV in r²SCAN with spin–orbit coupling. HSE06 places f bands only roughly, so these results would be unreliable if the narrow f bands of Yb lay near a band edge, which this calculation doesn't tell.", "Within 0.3 eV of their bottom, the conduction bands have minima at M (3 valleys) and at Γ (one valley, 0.06 eV higher). Near the valence band's top the fit misses one of HSE06's own levels by 228 meV. Valleys with a barrier of under 15 meV between them count as one.", "If the real crystal has a gap, even HSE06 may leave it too narrow or closed, since the structure was relaxed without one, which can move the bonds that set it.", "The undoped crystal's own electrons and holes change the coefficient by 10 μV/K or more up to 10¹⁸ per cm³ at 300 K, up to 10¹⁹ at 600 K and up to 10²⁰ at 900 K, and the second set's often at heavier doping and lower temperature too. Those values hang on the gap, and on giving electrons and holes the same relaxation time.", "The remaining notes are on the crystal's structure and ground state.", "r²SCAN puts ytterbium's filled 4f states too high, which often closes a gap. In that functional the crystal's electrons nearly fill whole bands, so the real one may well be a semiconductor.", "Spin–orbit coupling takes the ground state's density of states at the Fermi level from 0.09 to 2.25 per eV per atom. So large a change may come from a sharp peak, and is then unreliable."]}, "run_times": {"this_property": ["r²SCAN single point, 3 runs (5 atoms): from 6 s (288 k-points) to 11 s (756 k-points) on 4 vCPUs, summing to 26 s.", "r²SCAN single point with band energies, 3 runs (5 atoms, 450 k-points): from 10 s (bands at 11 k-points) to 19 s (bands at 190 k-points) on 4 vCPUs (Intel Xeon), summing to 40 s.", "r²SCAN single point with band energies (5 atoms, 450 k-points, bands at 639 k-points): 11 s on 16 vCPUs (AMD EPYC).", "r²SCAN+SOC single point with band energies, 10 runs (5 atoms, 450 k-points): from 10 s (bands at 8 k-points) to 23 s (bands at 127 k-points) on 16 vCPUs (AMD EPYC), summing to 2.6 min.", "Gaussian-process model of a hybrid's correction to the bands, 5 runs: 2 to 5 s each on 4 vCPUs (Intel Xeon), summing to 13 s.", "HSE06+SOC single point with band energies, 4 runs (5 atoms, 36 k-points, light settings): from 4.5 min (bands at 19 k-points) to 7.0 min (bands at 24 k-points) on 16 vCPUs (AMD EPYC), summing to 22 min.", "BoltzTraP2, band interpolation and Boltzmann transport (5 atoms, 7 bands, 465 irreducible k-points): 18 s on 4 vCPUs (Intel Xeon).", "BoltzTraP2, band interpolation and search for valleys (5 atoms, 7 bands, 465 irreducible k-points): 16 s on 4 vCPUs (Intel Xeon).", "Together these used 6.8 vCPU-hours."]}}